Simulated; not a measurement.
{"formula": "Zn4TeSe3", "space_group": "P-43m", "property": "spin–orbit splittings at the band edges", "method": {"name": "r²SCAN with spin–orbit coupling", "program": "dft", "known_error": "In our tests on 11 semiconductors with no atom heavier than tellurium, r²SCAN's split-off energies were typically 5% under the measured ones (in Carrier and Wei, arXiv:cond-mat/0403409), while its gaps are usually too narrow, and its spin splittings have had only one test against measurement (Sakano et al., arXiv:1205.3005)."}, "notes": ["The bands, and so the gap, were made self-consistent with spin–orbit coupling, with no atom moved.", "The remaining notes are on the crystal's structure and ground state.", "The gap in r²SCAN+rVV10 is typically 20 to 30% too narrow, by our tests.", "With spin–orbit coupling a gap in r²SCAN+rVV10 is usually too narrow, so it needn't be nearer the real one than the gap without."], "values": {"r²SCAN_gap_without_the_coupling_eV": 1.62, "r²SCAN_gap_with_the_coupling_eV": 1.45, "valence_top_at": "Γ", "conduction_bottom_at": "Γ", "valence_split_off_energy_eV": 0.53, "valence_spin_splitting_meV": 0, "conduction_spin_splitting_meV": 0, "conduction_spin_splitting_coefficient_α_eV_Å": "under 0.05"}, "structure": {"cell": {"a": 5.754}, "sites": [["Zn", "4e", 0.2591, 0.2591, 0.2591], ["Te", "1a", 0, 0, 0], ["Se", "3c", 0, 0.5, 0.5]], "relaxed_in": "r²SCAN+rVV10", "starting_structure": "an ordered model of a disordered alloy, made by putting other elements into a structure from the Materials Project or the Crystallography Open Database and relaxing it with the learned potential PET-OMat"}, "ground_state": {"method": "r²SCAN+rVV10", "program": "dft", "energy_above_hull_meV_per_atom": 20, "magnetic_order": "none"}, "notes_on_the_results": {"notes": ["Without the coupling, the valence edge at Γ is a threefold level. With it, the edge there is fourfold, counting spins, and a twofold level lies 533 meV lower, which is the split-off energy.", "Without the coupling, the conduction edge isn't a threefold level that lies clear of the other bands, so it gets no split-off energy.", "Spins at the valence edge: the band's two branches lie within 1 meV of each other. At Γ the level is fourfold, or nearly, so no one linear coefficient describes it.", "Spins at the conduction edge: the band's two branches lie within 1 meV of each other. Near Γ they have no splitting that is linear in k, or one with a coefficient under 0.05 eV Å."]}, "run_times": {"this_property": ["r²SCAN single point, 2 runs (8 atoms): 8 s (54 k-points) and 8 s (256 k-points) on 4 vCPUs (AMD EPYC).", "r²SCAN single point with band energies, 2 runs (8 atoms, 54 k-points): 7 s (bands at 3 k-points) and 10 s (bands at 36 k-points) on 4 vCPUs (AMD EPYC).", "r²SCAN+SOC single point with band energies (8 atoms, 54 k-points, with a search for the band edges over many further k-points): 12 s on 16 vCPUs (AMD EPYC).", "Together these used 5.4 vCPU-minutes."]}}